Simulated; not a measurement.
{"formula": "SrTe3", "space_group": "Pnma", "property": "relaxed structure and formation energy", "method": {"name": "r²SCAN+rVV10", "program": "dft"}, "notes": ["A learned potential took the relaxation's first steps, and DFT finished it. No distortion of lower symmetry was looked for, except any that an order of spins or orbitals brings, so the crystal may be unstable against one.", "The values with spin–orbit coupling rest on a further run, with no atom moved. All the others leave it out.", "The hull is built from a list of measured and predicted phases of these elements, in the same method. Most of those were relaxed by a learned potential and then loosely by DFT, which in a few left the potential's cell as it was.", "A label such as Te1 counts that element's sites, in the structure's order.", "The formation energy is relative to fcc Sr (ferromagnetic in r²SCAN+rVV10, unlike the real metal; the moments lower that metal by about 8 meV per Sr atom) and trigonal Te.", "Without spin–orbit coupling, a narrow gap in r²SCAN+rVV10 of a compound of Sb, Te, Hg or Tl can be too wide as well as too narrow."], "values": {"formation_energy_eV_per_atom": -0.919, "energy_above_hull_meV_per_atom": 101, "cohesive_energy_eV_per_atom": 3.28, "band_gap_eV": 1.17, "gap_is_direct": true, "least_direct_gap_eV": 1.17, "density_g_per_cm3": 5.25, "volume_Å3_per_atom": 37.18, "magnetic_order": "none", "formation_energy_with_spin_orbit_eV_per_atom": -0.914, "band_gap_with_spin_orbit_eV": 1.1, "least_direct_gap_with_spin_orbit_eV": 1.1, "dimensions_of_bonding": 3, "is_polar": false, "nearest_neighbours_Å": {"Te–Te": 2.81, "Sr–Te": 3.34}, "neighbours": {"Sr": "7 Te (2 at 3.34, 2 at 3.37 and 3 at 3.39 Å)", "Te1": "2 Te at 2.81 Å (95° apart) and 1 Sr at 3.39 Å", "Te2": "1 Te at 2.81 Å and 3 Sr (1 at 3.34, 1 at 3.37 and 1 at 3.39 Å)"}, "lowest_mixture_of_other_formulas": [{"formula": "SrTe", "space_group": "Fm-3m", "share_of_atoms": 0.5, "formation_energy_eV_per_atom": -2.04, "structure_is_from": "the Materials Project"}, {"formula": "Te", "share_of_atoms": 0.5}], "energy_above_that_mixture_meV_per_atom": 101}, "structure": {"cell": {"a": 8.19, "b": 8.173, "c": 8.887}, "sites": [["Sr", "4c", 0.0697, 0.25, 0.1212], ["Te", "4c", 0.0909, 0.25, 0.7402], ["Te", "8d", 0.2399, 0.0034, 0.3852]], "relaxed_in": "r²SCAN+rVV10", "before_relaxation": {"source": "a calculated one from the Alexandria database", "space_group": "Pnma", "cell": {"a": 8.185, "b": 8.215, "c": 9.288}, "sites": [["Sr", "4c", 0.0834, 0.25, 0.1081], ["Te", "4c", 0.0601, 0.25, 0.7404], ["Te", "8d", 0.2496, 0.0042, 0.3664]]}}, "notes_on_the_results": {"notes": ["Through its 7 Te, Sr shares edges with 4 Sr, and corners with 4 Sr.", "Another structure of this formula, one built by analogy with a form of BaTe₃, in space group P4/mbm, lies 18 meV per atom below the crystal. That structure has a formation energy of −0.937 eV per atom and 32.4 Å³ per atom, and is listed with 8 atoms in its primitive cell. On its own mesh of k-points, that structure's gap is 1.0 eV in r²SCAN+rVV10.", "No moments survive from a start with parallel spins.", "The band gap is direct, at a point near k = (0.25, 0, 0). Here k is in the reciprocal axes of the conventional cell."], "on_the_method": {"known_error": "On compounds with a large volume per atom in our tests, it missed measured formation enthalpies by 0.06 eV per atom and volumes by 1.7% on average. Its competing phases and elements may have used any of our builds. Put on one zero, their energies agreed within 0.13 meV per atom in nine of ten, but about one magnetic run in fifty ended in another state."}}, "run_times": {"relaxation_and_ground_state": ["The learned potential PET-MAD, first guess at the structure, which DFT may not use (16 atoms): 17 s on 4 vCPUs (Intel Xeon).", "r²SCAN+rVV10 single point (16 atoms, 3×3×3 k-mesh, spin-polarised): 15 s on 16 vCPUs (Intel Xeon).", "r²SCAN+rVV10 single point (16 atoms, 3×3×3 k-mesh): 14 s on 4 vCPUs (Intel Xeon).", "r²SCAN+rVV10 relaxation, 2 runs (16 atoms): 9 s (3×3×3 k-mesh, 9 steps) and 13 s (72 k-points, 4 steps) on 16 vCPUs (AMD EPYC).", "r²SCAN+rVV10 single point with band energies, 2 runs (16 atoms, 3×3×3 k-mesh): 7 s (bands at 9 k-points) and 18 s (bands at 42 k-points) on 16 vCPUs (Intel Xeon).", "r²SCAN+rVV10+SOC single point with band energies (16 atoms, 3×3×3 k-mesh, bands at 15 k-points): 45 s on 16 vCPUs (Intel Xeon).", "Together these used 31 vCPU-minutes."]}}